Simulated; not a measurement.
{"formula": "Li3Sc2TiS6", "space_group": "C2/m", "property": "refractive index and optical absorption", "method": {"name": "r²SCAN by independent particles, moved to HSE06's gap, without excitons, local fields, phonons or spin–orbit coupling", "program": "dft", "known_error": "We have no test on magnets, and in our tests on 54 other crystals with direct gaps over 1.2 eV, it missed the refractive index measured below the gap by 3% on average."}, "notes": ["HSE06 can hold up moments and open a false gap in a compound that is really a metal, as many with one d electron or a mixed valence are.", "The onsets share the error of HSE06's gap. In our tests on 44 magnetic insulators of 3d metals, HSE06 missed the measured gap, mostly an edge of absorption, by 0.7 eV on average, and was usually too wide.", "The remaining notes are on the crystal's structure and ground state.", "r²SCAN can choose the wrong magnetic order, or give one to a crystal that really has none."], "caution": "Some of these results are doubtful; see the notes after them.", "structure": {"cell": {"a": 6.322, "b": 10.936, "c": 6.413, "beta": 108.78}, "sites": [["Li", "2a", 0, 0, 0], ["Li", "4g", 0, 0.3342, 0], ["Sc", "4h", 0, 0.1698, 0.5], ["Ti", "2d", 0, 0.5, 0.5], ["S", "4i", 0.2544, 0, 0.7339], ["S", "8j", 0.2447, 0.3367, 0.7402]], "relaxed_in": "r²SCAN", "starting_structure": "a calculated one from the Alexandria database"}, "values": {"refractive_index_at_long_wavelengths": 2.48, "electronic_permittivity": 6.15, "refractive_index_at_589_nm": 2.63, "refractive_index_at_589_nm_by_polarisation": {"nearly perpendicular to the ab plane": 2.43, "at 6° from a": 2.71, "along b": 2.76}, "birefringence_at_long_wavelengths": 0.221, "birefringence_at_589_nm": 0.333, "abbe_number": null, "onset_of_direct_absorption_at_1_per_μm_eV": 1.77, "onset_above_band_gap_eV": 0.11, "onset_of_direct_absorption_at_10_per_μm_eV": 2.78, "direct_absorption_at_589_nm_per_μm": 3.4, "efficiency_of_an_ideal_solar_cell_0.5_μm_thick_by_direct_absorption_percent": 21.8}, "ground_state": {"method": "r²SCAN", "program": "dft", "energy_above_hull_meV_per_atom": 18, "magnetic_order": "antiferromagnetic"}, "notes_on_the_results": {"notes": ["Every transition is moved up by 1.39 eV, which makes the least direct gap 1.71 eV, as in HSE06. The band gap in HSE06 is 1.66 eV, and without phonons nothing is absorbed between the two.", "The transition across r²SCAN's least direct gap is forbidden or nearly so: its Kane energy 2|p|²/m is under 0.01 eV. The first transition at that point whose mean Kane energy is 1 eV or more lies 2.70 eV higher.", "Some polarisation reaches 1 per μm at 1.75 eV, and at 2.02 eV all of them do, a spread of 0.27 eV. The first polarisation lies at 19° from a and the last at 33° from c, 86° apart. In between, the strongest absorption falls back to 2.0 per μm, at 1.94 eV.", "Up to 9 eV, the mean ε₂, smoothed by 0.1 eV, has peaks of 0.68 at 2.1 eV, 2.3 at 2.9 eV, 6.8 at 4.5 eV and 9.6 at 6.4 eV.", "Light of 589 nm lies above the direct gap, so the index there is the real part of a complex one, which we haven't tested and which can change fast with the wavelength. The mean index rises by 0.1616 from 656 to 486 nm, for an Abbe number of 10.1, which doesn't count, since the crystal absorbs at or near those wavelengths.", "Sunlight (AM1.5G) offers 23.8 mA/cm² above the band gap of 1.66 eV, of which a film 500 nm thick on a mirror, with no reflection at its front, absorbs 17.5 by direct transitions. With only the radiative loss of a perfect absorber with that gap, a film's efficiency would be 21.8%. That is as uncertain as the absorption near the edge.", "The shift exceeds the gap that it corrects, so the strength of the absorption near the edge is uncertain. Where that absorption is strong, the index is uncertain too, even at long wavelengths. In a magnet one shift for all transitions is crude, and those within an ion's own shell, which colour many such crystals, are missing.", "The remaining notes are on the crystal's structure and ground state.", "Calculated moments can open a gap as narrow as this crystal's in one that is really a metal, as r²SCAN's do in TaSe₂, though a real gap may also be wider."]}, "run_times": {"this_property": ["HSE06 single point with band energies (24 atoms, 24 k-points, bands at 5 k-points, spin-polarised): 64 s on 16 vCPUs (Intel Xeon).", "r²SCAN single point with independent-particle optics (24 atoms, 256 k-points, 193 bands, k·p interpolation between the k-points, spin-polarised): 4.4 min on 16 vCPUs (AMD EPYC).", "r²SCAN single point with independent-particle optics (24 atoms, 256 k-points, 1 k-point for the optics, 59 empty bands, spin-polarised): 41 s on 16 vCPUs (AMD EPYC).", "Together these used 99 vCPU-minutes."]}}